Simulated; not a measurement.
{"formula": "K2AgSb", "space_group": "Cmcm", "property": "orbital make-up of the electronic states", "method": {"name": "r²SCAN+rVV10, with Löwdin's projections of the states", "program": "our DFT code", "known_error": "In our tests on 61 crystals, our DFT code and VASP agreed within 0.05 eV on a centre and 1 point on a share nine times in ten, but another choice of orbitals often changes a share by 10 to 60% of itself, and typically moves a centre by 0.1 eV, or by 0.3 for an early metal's d and 0.7 for a metal's p."}, "notes": ["Our DFT code projects the states on free atoms' orbitals, made orthogonal by Löwdin's method, and our own script averages over energy, so counts and shares are approximate.", "A shell's centre is the mean energy of the middle 80% of its filled states, over all its element's atoms, and its marks are the means around their 10% and 90% points. Its count includes its share of the bonds, so a formally empty shell has one too.", "Energies are from the valence-band top, and states are counted down to −12 eV, or −17 for K 3p, Sb 5s and Sb 5p. A shell may have gaps between its marks, so its centre is a mean and needn't be a level. Weight in a distant band can pull a mark far out, and the centre too.", "The shares of the highest filled and the lowest empty state are means over any states that are degenerate with them. Those within 0.3 eV can differ, since a flatter band nearby can outweigh that state.", "These states are calculated without spin–orbit coupling, which would split Sb 5p.", "The remaining notes are on the crystal's structure and ground state.", "The gap in r²SCAN+rVV10 is typically 20 to 30% too narrow, by our tests."], "caution": "Some of these results are doubtful; see the notes after them.", "structure": {"cell": {"a": 10.384, "b": 8.28, "c": 6.201}, "sites": [["K", "8g", 0.1718, 0.3523, 0.25], ["Ag", "4a", 0, 0, 0], ["Sb", "4c", 0, 0.7338, 0.25]], "relaxed_in": "r²SCAN+rVV10", "starting_structure": "a calculated one from the Open Quantum Materials Database"}, "values": {"filled_shells": {"K 3p": {"electrons_per_atom": 6.0, "centre_eV": -14.55, "lower_mark_eV": -14.7, "upper_mark_eV": -14.4}, "Ag 4d": {"electrons_per_atom": 9.9, "centre_eV": -3.93, "lower_mark_eV": -4.4, "upper_mark_eV": -3.4}, "Sb 5s": {"electrons_per_atom": 1.7, "centre_eV": -8.19, "lower_mark_eV": -8.6, "upper_mark_eV": -5.4}, "Sb 5p": {"electrons_per_atom": 4.5, "centre_eV": -0.92, "lower_mark_eV": -3.1, "upper_mark_eV": -0.2}}, "shares_within_0.3_eV_of_the_valence_band_top_percent": {"Sb 5p": 85, "Ag 4d": 6, "the rest": 10}, "shares_within_0.3_eV_of_the_conduction_band_bottom_percent": {"Sb 5p": 7, "the rest": 93}, "shares_of_the_highest_filled_state_percent": {"Sb 5p": 87, "Ag 4d": 6, "the rest": 7}, "shares_of_the_lowest_empty_state_percent": {"Sb 5p": 1, "the rest": 99}}, "ground_state": {"method": "r²SCAN+rVV10", "program": "our DFT code", "energy_above_hull_meV_per_atom": 0, "magnetic_order": "none"}, "notes_on_the_results": {"notes": ["The highest energy at which K 3p holds most of the states is −14.38 eV, and the next band begins 5.55 eV above that.", "The rest of the states lies in shells that aren't named, such as most elements' outer s, or in no orbital, as between the atoms. At the conduction-band bottom it is so large that the named shells are a poor description. Most metals' empty p shells aren't projected on, so their neighbours' counts and shares take in part of that weight."]}, "run_times": {"this_property": ["Our DFT code, r²SCAN+rVV10 single point with density of states (8 atoms, 4×4×4 k-mesh, 9×9×9 k-mesh for the density of states): 32 s on 16 vCPUs (Intel Xeon)."]}}